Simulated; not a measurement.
{"formula": "ScHfNiIr", "space_group": "F-43m", "property": "Bader charges", "method": {"name": "r²SCAN, with Bader's analysis of the density", "program": "our DFT code", "known_error": "In our tests on over 100 crystals, our DFT code's and VASP's mean charges of an element differed by 0.01 e in the median, and by about 0.3 e at most, in perchlorates, where our DFT code's match a calculation with all the electrons."}, "notes": ["A Bader charge is not an oxidation state: in a salt it's usually smaller, and in an alloy it also counts how the atoms share the space.", "Our own script averages the atoms' charges, and gives any maximum of the density on a bond between two like atoms of a non-metal or metalloid to those atoms.", "Electrons between the atoms, as in an electride, count as an atom's unless the density has a maximum there.", "The values leave out spin–orbit coupling."], "caution": "The crystal's structure or ground state is in some doubt; see the notes after the results.", "structure": {"cell": {"a": 6.412}, "sites": [["Sc", "4a", 0, 0, 0], ["Hf", "4b", 0.5, 0.5, 0.5], ["Ni", "4c", 0.25, 0.25, 0.25], ["Ir", "4d", 0.75, 0.75, 0.75]], "relaxed_in": "r²SCAN", "starting_structure": "a calculated one from the Alexandria database"}, "values": {"mean_charges_e": {"Sc": 1.59, "Hf": 1.62, "Ni": -0.89, "Ir": -2.32}, "mean_basin_volumes_Å3": {"Sc": 9.9, "Hf": 13.4, "Ni": 16.6, "Ir": 26.0}}, "ground_state": {"method": "r²SCAN", "program": "our DFT code", "energy_above_hull_meV_per_atom": 24, "magnetic_order": "antiferromagnetic", "kind_of_order_is_decided_in_this_method": false}, "notes_on_the_results": {"notes": ["The remaining notes are on the crystal's structure and ground state.", "The magnetic order is undecided, since the lowest states are too close to rank with confidence. Only some starts reach its moments, and DFT often gives such a metal moments that the real one lacks, so this one's may not be real."]}, "run_times": {"this_property": ["Our DFT code, r²SCAN single point with Bader charges (8 atoms, 1,728 k-points, spin-polarised): 81 s on 16 vCPUs (AMD EPYC)."]}}